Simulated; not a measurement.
{"formula": "SrLaRh4", "space_group": "F-43m", "property": "surface energy and work function", "of": {"face": "(1 0 0)", "terminations": ["Sr, with 2 Rh at 0.96 Å beneath it as cut", "2 Rh, with La at 0.96 Å beneath it as cut"]}, "method": {"name": "r²SCAN on a slab", "program": "dft", "known_error": "In our r²SCAN tests, work functions were 0.2 eV too low on average and up to 0.7 (37 faces of 16 crystals), and five elements' mean surface energies within 21% of measurement; compounds' are untested."}, "notes": ["The surface stress is rough: in our test on one face of a metal, it went from 0.8 to 1.9 N/m with the mesh and the thickness.", "The cut breaks 20.4 Sr–Rh (3.18 Å), 13.6 La–Rh (3.18 Å), 13.6 Rh–Rh (2.71 Å) and 6.8 Sr–La (3.32 Å) bonds per nm², for the two new faces together.", "The slab's two sides differ, so its energy and stress are their means, and any pair of numbers is in the order of the terminations.", "The slab is bare and stoichiometric. A learned potential (PET-OMat) chose its cut and starting positions, from which r²SCAN relaxed it, with its middle held. A reconstruction may have been missed, and no other thickness was tried."], "structure": {"cell": {"a": 7.673}, "sites": [["Sr", "4a", 0, 0, 0], ["La", "4c", 0.25, 0.25, 0.25], ["Rh", "16e", 0.625, 0.625, 0.625]], "relaxed_in": "r²SCAN", "starting_structure": "a calculated one from the Alexandria database", "slab": {"atoms": 24, "thickness_A": 15.3, "surface_cell": {"a": 5.43, "b": 5.43, "gamma": 90.0}}}, "values": {"mean_surface_energy_J_per_m2": 1.53, "work_function_eV": [2.44, 3.97], "mean_tensile_surface_stress_averaged_over_directions_N_per_m": 2.4, "outer_atoms_move_out_from_slab_middle_A": [{"Sr": 0.16}, {"Rh": -0.23}]}, "ground_state": {"method": "r²SCAN", "program": "dft", "energy_above_hull_meV_per_atom": 0, "magnetic_order": "none"}, "notes_on_the_results": {"notes": ["Another cut of this face gives 1.45 J/m².", "Another cut of this face gives 1.49 J/m²."]}, "run_times": {"this_property": ["The learned potential PET-OMat, first guess at the structure, which DFT may not use (6 atoms): 10 s on 4 vCPUs (AMD EPYC).", "The learned potential PET-OMat, screening and relaxations of candidate slabs, 3 runs (at most 112 atoms): from 66 s (1 face) to 2.6 min (7 faces) on 16 vCPUs (AMD EPYC), summing to 5.0 min.", "r²SCAN relaxation in a fixed cell, 7 runs (cell with vacuum): from 25 s (24 atoms, 49 k-points, 5 steps) to 3.3 min (48 atoms, 28 k-points, 11 steps) on 16 vCPUs, summing to 8.6 min.", "r²SCAN single point, 9 runs: from 20 s (24 atoms, 100 k-points, cell with vacuum) to 2.1 min (48 atoms, 60 k-points, cell with vacuum) on 16 vCPUs, summing to 10 min.", "r²SCAN single point, 3 runs (6 atoms): from 62 s (1,700 k-points) to 1.8 min (1,920 k-points) on 4 vCPUs, summing to 4.3 min.", "Together these used 6.6 vCPU-hours.", "These runs were for 7 cuts of its faces together."]}}